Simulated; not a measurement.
{"formula": "EuTl3", "space_group": "Pm-3m", "property": "Mössbauer parameters", "of": {"nucleus": "151Eu"}, "method": {"name": "r²SCAN", "program": "dft", "known_error": "In our tests its isomer shifts missed 26 measured ones by 1.3 mm/s on average, of a range of 14."}, "notes": ["The parameters are for atoms at rest. Velocities are for the γ ray of 21.54 keV.", "The isomer shift is against EuF₃, from the density at the nucleus by a straight line that is fitted to the measured shifts of 26 sites. It spreads the shifts of Eu(II) about half as widely again as they are measured. For Eu(III) it has held only in oxides and a fluoride. Beside Cl and Br, r²SCAN left that ion partly divalent, and its shift 4 mm/s too low.", "In a metal, Eu that is really trivalent or of intermediate valence can come out too nearly divalent, with a shift that is several mm/s too low.", "The values leave out spin–orbit coupling.", "The remaining notes are on the crystal's structure and ground state.", "r²SCAN puts Eu's filled 4f levels too high, which narrows the gap of a compound of divalent Eu or closes it, and its volume can be 5% too small.", "r²SCAN can choose the wrong magnetic order in a metal."], "structure": {"cell": {"a": 4.851}, "sites": [["Eu", "1a", 0, 0, 0], ["Tl", "3c", 0, 0.5, 0.5]], "relaxed_in": "r²SCAN", "starting_structure": "a calculated one from the Materials Project"}, "values": {"sites": {"Eu": {"isomer_shift_mm_per_s": -9.9, "quadrupole_coupling_mm_per_s": 0}}}, "ground_state": {"method": "r²SCAN", "program": "dft", "energy_above_hull_meV_per_atom": 0, "magnetic_order": "antiferromagnetic"}, "notes_on_the_results": {"notes": ["No hyperfine field is given, since in our tests at Eu and Gd its contact part was 3 to 8 times the whole measured field."]}, "run_times": {"this_property": ["r²SCAN single point with electric field gradients, 2 runs (8 atoms, spin-polarised): 12 s (1,024 k-points) and 16 s (12×12×12 k-mesh) on 16 vCPUs (AMD EPYC)."]}}